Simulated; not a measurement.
{"formula": "CaIrPdSn2", "space_group": "P4/nmm", "property": "relaxed structure and formation energy", "method": {"name": "r²SCAN", "program": "our DFT code", "known_error": "On alloys and other crystals with few anions or none in our tests, it missed measured formation enthalpies by 0.05 eV per atom and volumes by 1.5% on average. Its competing phases and elements may have used any of our builds. Put on one zero, their energies agreed within 0.13 meV per atom in nine of ten, but about one magnetic run in fifty ended in another state."}, "notes": ["A learned potential took the relaxation's first steps, and DFT finished it. No distortion of lower symmetry was looked for, except any that an order of spins or orbitals brings, so the crystal may be unstable against one.", "The values with spin–orbit coupling rest on a further run, with no atom moved. All the others leave it out. In our tests on six compounds, our DFT code and VASP differed by 0.01 eV per atom on average in the coupling's effect on the formation energy.", "The hull is built from a list of measured and predicted phases of these elements, in the same method. Most of those were relaxed by a learned potential and then loosely by DFT, which in a few left the potential's cell as it was.", "In our tests the cohesive energies of 22 transition metals missed by 0.4 eV per atom on average, and a compound carries its elements' errors in proportion.", "The states at the Fermi level are averaged over about 0.1 eV.", "A label such as Sn1 counts that element's sites, in the structure's order.", "Our list of phases has no other structure of this formula, so none was compared.", "r²SCAN puts grey tin, the reference for Sn, about 0.1 eV per atom too far below white tin, the metal (against the real difference in Mehl et al., arXiv:2010.07168). So a metal's formation energy can be about 0.1 eV too high for each Sn atom, as our fit to measured intermetallics also finds, with a wide scatter. That changes its energy above the hull only where elemental Sn is a competing phase."], "structure": {"origin_choice": 2, "cell": {"a": 4.602, "c": 10.412}, "sites": [["Ca", "2c", 0.25, 0.25, 0.2476], ["Ir", "2c", 0.25, 0.25, 0.6286], ["Pd", "2a", 0.75, 0.25, 0], ["Sn", "2b", 0.75, 0.25, 0.5], ["Sn", "2c", 0.25, 0.25, 0.8746]], "relaxed_in": "r²SCAN", "before_relaxation": {"source": "a calculated one from the Open Quantum Materials Database", "space_group": "P4/nmm", "origin_choice": 2, "cell": {"a": 4.656, "c": 10.434}, "sites": [["Ca", "2c", 0.25, 0.25, 0.2468], ["Ir", "2c", 0.25, 0.25, 0.6275], ["Pd", "2a", 0.75, 0.25, 0], ["Sn", "2b", 0.75, 0.25, 0.5], ["Sn", "2c", 0.25, 0.25, 0.8745]]}}, "values": {"formation_energy_eV_per_atom": -0.608, "energy_above_hull_meV_per_atom": 23, "cohesive_energy_eV_per_atom": 4.57, "band_gap_eV": 0.0, "states_at_fermi_level_per_eV_per_atom": 0.5, "unenhanced_sommerfeld_coefficient_mJ_per_K2_per_mol_of_atoms": 1.17, "density_g_per_cm3": 8.68, "volume_Å3_per_atom": 22.05, "magnetic_order": "none", "formation_energy_with_spin_orbit_eV_per_atom": -0.597, "band_gap_with_spin_orbit_eV": 0.0, "states_at_fermi_level_with_spin_orbit_per_eV_per_atom": 0.5, "dimensions_of_bonding": 3, "is_polar": false, "nearest_neighbours_Å": {"Ir–Sn": 2.56, "Pd–Sn": 2.65, "Ca–Pd": 3.46}, "neighbours": {"Ca": "4 Pd at 3.46 Å, 8 Sn at 3.49 Å and 4 Ir at 3.50 Å [1 more Sn at 3.88 Å]", "Ir": "5 Sn (1 at 2.56 and 4 at 2.66 Å) and 4 Ca at 3.50 Å", "Pd": "4 Sn at 2.65 Å, 4 Pd at 3.25 Å and 4 Ca at 3.46 Å", "Sn1": "4 Ir at 2.66 Å, 4 Sn at 3.25 Å and 4 Ca at 3.49 Å [distorted cuboctahedron]", "Sn2": "1 Ir at 2.56 Å, 4 Pd at 2.65 Å and 4 Ca at 3.49 Å [1 more Ca at 3.88 Å]"}, "lowest_mixture_of_other_formulas": [{"formula": "CaIr4Sn6", "space_group": "I-42m", "share_of_atoms": 0.423, "formation_energy_eV_per_atom": -0.454, "structure_is_from": "OQMD"}, {"formula": "CaPdSn", "space_group": "Pnma", "share_of_atoms": 0.323, "formation_energy_eV_per_atom": -0.843, "structure_is_from": "the Materials Project"}, {"formula": "CaPd3Sn2", "space_group": "Pnma", "share_of_atoms": 0.185, "formation_energy_eV_per_atom": -0.701, "structure_is_by_analogy": true}, {"formula": "CaIr2", "space_group": "P6_3/mmc", "share_of_atoms": 0.069, "formation_energy_eV_per_atom": -0.545, "structure_is_by_analogy": true}], "energy_above_that_mixture_meV_per_atom": 23}, "notes_on_the_results": {"notes": ["The formation energy is relative to fcc Ca, fcc Ir, fcc Pd (ferromagnetic in r²SCAN, unlike the real metal; the moments lower that metal by about 10 meV per Pd atom) and grey Sn.", "No lower state came from starting with parallel or opposed spins."]}, "run_times": {"relaxation_and_ground_state": ["The learned potential PET-MAD, first guess at the structure, which DFT may not use (10 atoms): 14 s on 4 vCPUs (AMD EPYC).", "Our DFT code, r²SCAN single point, 9 runs: from 11 s (10 atoms, 144 k-points, light settings) to 37 s (20 atoms, 72 k-points, spin-polarised, light settings) on 4 vCPUs (AMD EPYC), summing to 3.2 min.", "Our DFT code, r²SCAN single point, 2 runs (20 atoms, 72 k-points, spin-polarised, light settings): 22 to 24 s each on 16 vCPUs (AMD EPYC).", "Our DFT code, r²SCAN relaxation, 2 runs (10 atoms): 8 s (192 k-points, 4 steps) and 16 s (384 k-points, 6 steps) on 16 vCPUs (AMD EPYC).", "Our DFT code, r²SCAN single point with band energies (10 atoms, 196 k-points, bands at 121 k-points): 17 s on 16 vCPUs (AMD EPYC).", "Our DFT code, r²SCAN single point with density of states (10 atoms, 147 k-points, 1,176-point k-mesh for the density of states): 10 s on 16 vCPUs (AMD EPYC).", "Our DFT code, r²SCAN+SOC single point with density of states (10 atoms, 147 k-points, 1,176-point k-mesh for the density of states): 35 s on 16 vCPUs (AMD EPYC).", "Together these used 49 vCPU-minutes."]}}